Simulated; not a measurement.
{"formula": "PtS2", "space_group": "P-3m1", "property": "the electronic and static permittivities, Born charges and optical vibrations at Γ", "method": {"name": "the dielectric response, starting from the crystal as relaxed in r²SCAN+D3", "program": "our DFT code", "run_in": "r²SCAN+D3", "as_run": ["Our DFT code calculated the response to a field and the vibrations at Γ by perturbation theory in r²SCAN+D3, for the relaxed crystal. The k-mesh may be coarse for the vibrations. It wasn't refined further, since a small error in their forces would change the static permittivity by under 4%."], "by_quantity": ["birefringence: r²SCAN+D3, of the electrons alone, at long wavelengths; in size", "refractive index: r²SCAN+D3, of the electrons alone, at long wavelengths"], "in_general": "Perturbation theory gives the electronic permittivity and, except in most magnets, the Born charges. Where it can't take the ground state's functional, another stands in. Harmonic vibrations give the ions' part. Against measurements, r²SCAN's electronic permittivity was typically 5% off (HSE06's 2%), at worst 31% high or 66% low, and the top frequency 3%. Across 120 crystals, r²SCAN's static permittivity was typically 4% off below 20, and 21% above. Our DFT code gives the electrons' response and force constants. A repeat uses VASP. Our own scripts take slopes where runs give only forces or Berry phases, impose symmetry and sum rules, find the modes, and apply Gonze and Lee's formulas.", "caveats": ["In our tests r²SCAN's ε∞ was 7% above measurement in GaAs, but 29% in Cu₂O, whose band edge has d states."]}, "caution": "Some of these results are doubtful; see the notes after them.", "structure": {"cell": {"a": 3.552, "c": 5.088}, "sites": [["Pt", "1a", 0, 0, 0], ["S", "2d", "1/3", "2/3", 0.2402]], "relaxed_in": "r²SCAN+D3", "starting_structure": "a measured one from the Crystallography Open Database"}, "values": {"electronic_permittivity": 15.25, "static_permittivity": 16.5, "refractive_index": 3.905, "birefringence": 1.018, "lowest_optical_vibration_at_Γ_in_cm⁻¹": 307, "highest_vibration_at_Γ_without_the_longitudinal_shift_in_cm⁻¹": 346, "highest_vibration_at_Γ_with_the_longitudinal_shift_in_cm⁻¹": 346}, "notes_on_the_results": {"notes": ["Our DFT code calculated the response to a field and the vibrations at Γ by perturbation theory in r²SCAN+D3, for the relaxed crystal. The k-mesh may be coarse for the vibrations. It wasn't refined further, since a small error in their forces would change the static permittivity by under 4%.", "Electronic permittivity ε∞, with the ions held: 17.77 in the plane of a and b and 10.22 along c, with a mean of 15.25. Well below the gap and above the vibrations, the mean gives a refractive index of 3.905, and the birefringence is 1.018, with the lower index for a field along c. In r²SCAN+D3, whose gaps are usually too narrow, the least direct gap is only 1.03 eV, so the index and the figures that follow from it may be too large. In our tests r²SCAN's ε∞ was 7% above measurement in GaAs, but 29% in Cu₂O, whose band edge has d states.", "Born charges in e, as means over directions: Pt +2.07 (principal values −0.19, +3.20 and +3.20), S −1.04 (principal values −1.60, −1.60 and +0.09).", "Static permittivity, with the ions free and the cell held: 19.7 in the plane of a and b and 10.2 along c, with a mean of 16.5. Of the 1.30 that the ions add to the mean, 1.29 comes from the vibration at 311 cm⁻¹ (kinetic energy 75% S and 25% Pt). The polar vibrations' mean frequency, weighted by what each adds and taken over inverse squares, is 311 cm⁻¹.", "Optical vibrations at Γ, without the longitudinal shift, in cm⁻¹: 307 (×2), 311* (×2), 329*, 346. Those marked * are infrared-active. The lowest one's kinetic energy is 100% S, and the highest one's 100% S. With the field that a long polar wave brings, the polar vibrations reach 329 cm⁻¹ at most, so the highest frequency is still the 346 of one that isn't polar."], "on_the_method": {"caveats": ["In r²SCAN+D3, whose gaps are usually too narrow, the least direct gap is only 1.03 eV, so the index and the figures that follow from it may be too large."]}}, "run_times": {"this_calculation": ["Our DFT code, r²SCAN+D3 DFPT Γ-point phonons, permittivity and Born charges with their ground state (3 atoms, 450 k-points, 1,920-point non-uniform k-mesh for the field's response in a reduced basis): 2.5 min on 4 vCPUs (AMD EPYC)."]}}